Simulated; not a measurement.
{"formula": "PdAg3Au8", "space_group": "P-1", "property": "electric field gradients and quadrupole couplings", "method": {"name": "r²SCAN", "program": "dft", "known_error": "These runs use's own PAW data, which differ from the ground state's."}, "notes": ["The gradients are for atoms at rest. Vzz is the tensor's principal value of largest size. A coupling is the size of eQVzz/h, for the isotope's tabulated quadrupole moment Q (Stone, IAEA, INDC(NDS)-0833, 2021). A site's number counts its element's sites in the structure's order.", "Spin–orbit coupling is left out, which can move the gradients at and beside Au. In our tests it moved some heavy elements' by next to nothing, and Bi's in Bi₂Se₃ by over half."], "caution": "Some of these results are doubtful; see the notes after them.", "structure": {"cell": {"a": 5.021, "b": 5.021, "c": 8.72, "alpha": 107.33, "beta": 89.76, "gamma": 99.89}, "sites": [["Pd", "1a", 0, 0, 0], ["Ag", "1f", 0.5, 0, 0.5], ["Ag", "2i", 0.2517, 0.497, 0.2483], ["Au", "2i", 0.0024, 0.9994, 0.3308], ["Au", "2i", 0.2454, 0.4992, 0.9175], ["Au", "2i", 0.2498, 0.4987, 0.5825], ["Au", "2i", 0.498, 0.0007, 0.8354]], "relaxed_in": "r²SCAN", "starting_structure": "a calculated one from the Alexandria database"}, "values": {"sites": {"Pd": {"Vzz_1e21_V_per_m2": null}, "Ag1": {"Vzz_1e21_V_per_m2": 2.04, "asymmetry": 0.57}, "Ag2": {"Vzz_1e21_V_per_m2": null}, "Au1": {"Vzz_1e21_V_per_m2": -3.64, "asymmetry": 0.59, "Vzz_axis": "at 36° to its shortest bond (to Au)", "isotope": "197Au", "quadrupole_coupling_size_MHz": 48.1, "highest_NQR_line_MHz": 25.4}, "Au2": {"Vzz_1e21_V_per_m2": -4.15, "asymmetry": 0.53, "Vzz_axis": "at 90° to its shortest bond (to Au)", "isotope": "197Au", "quadrupole_coupling_size_MHz": 54.8, "highest_NQR_line_MHz": 28.7}, "Au3": {"Vzz_1e21_V_per_m2": -2.29, "asymmetry": 0.53, "Vzz_axis": "towards a neighbouring Au", "isotope": "197Au", "quadrupole_coupling_size_MHz": 30.3, "highest_NQR_line_MHz": 15.8}, "Au4": {"Vzz_1e21_V_per_m2": -3.29, "asymmetry": 0.73, "Vzz_axis": "at 90° to its shortest bond (to Au)", "isotope": "197Au", "quadrupole_coupling_size_MHz": 43.5, "highest_NQR_line_MHz": 23.6}}}, "ground_state": {"method": "r²SCAN", "program": "dft", "energy_above_hull_meV_per_atom": 3, "magnetic_order": "none"}, "notes_on_the_results": {"notes": ["In 10²¹ V/m², Vzz comes out as −0.5 (asymmetry 0.47) at Pd and −0.79 (asymmetry 0.39) at Ag2. That isn't given as a value, since it changes much with the k-points.", "At Au1, a coarser mesh of k-points changes the gradient by 9%.", "At Au2, a coarser mesh of k-points changes the gradient by 11%.", "At Au3, a coarser mesh of k-points changes the gradient by 18%.", "At Au4, a coarser mesh of k-points changes the gradient by 12%.", "By Löwdin's projections in the DFT code, Au1's d orbitals hold 9.78 electrons, and dxy + dx²−y² − (dxz + dyz)/2 − dz² is +0.01, with z along the axis of Vzz; Au2's d orbitals hold 9.78 electrons, and dxy + dx²−y² − (dxz + dyz)/2 − dz² is +0.01, with z along the axis of Vzz; Au4's d orbitals hold 9.78 electrons, and dxy + dx²−y² − (dxz + dyz)/2 − dz² is 0.00, with z along the axis of Vzz. These counts move charge from anions to cations, so they compare only between sites with like neighbours, and to about 0.03 electron. A positive imbalance makes Vzz more positive, but uneven p orbitals, which aren't counted, often outweigh it.", "The gradient at Au1, Au2, Au3 and Au4 is less sure than the known error says. Those of linear gold(I) were 11 to 38% too small, and those of square-planar gold(III) up to 1.9 mm/s off, most of all where the measured one is near zero.", "At Ag1, a coarser mesh of k-points may change the gradient by up to a quarter, or by 0.04 × 10²¹ V/m² where it is small."]}, "run_times": {"this_property": ["r²SCAN single point with electric field gradients (12 atoms, 1,056 k-points): 1.9 min on 16 vCPUs (Intel Xeon).", "r²SCAN single point with electric field gradients on a coarser k-mesh as a check (12 atoms, 480 k-points): 35 s on 16 vCPUs (Intel Xeon).", "r²SCAN single point (12 atoms, 480 k-points): 54 s on 16 vCPUs (AMD EPYC).", "Together these used 55 vCPU-minutes."]}}